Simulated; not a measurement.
{"formula": "Fe2NiPt", "space_group": "I4/mmm", "property": "magnetic ground state among collinear orders", "method": {"name": "r²SCAN", "program": "dft", "known_error": "On metals of V to Ni other than oxides and halides in our tests, it told rightly whether a magnet has a net moment or is an antiferromagnet in 82 of 96, made strong magnets' net moments 14% too large on average, and gave moments to 13 of 22 that have no magnetic order. Its competing phases and elements may have used any of our builds. Put on one zero, their energies agreed within 0.13 meV per atom in nine of ten, but about one magnetic run in fifty ended in another state."}, "notes": ["The moments are spins alone, and a site's is that within a sphere whose radius is about 0.4 of its atom's shortest bond.", "The values with spin–orbit coupling rest on a further run, with no atom moved and the spins started along c. All the others leave it out.", "Moments that are too large can reverse the polarisation's sign, as they do in iron.", "r²SCAN puts the magnetic metals Cr, Fe and Co too low in energy beside many of their compounds, so one that has been made can seem unstable, most of all where that element is among its competing phases.", "In our tests r²SCAN made most magnetic metals' net moments too large, a few by over half. A weak moment can be several times too large, and even a large one may not be real."], "caution": "Some of these results are doubtful; see the notes after them.", "structure": {"cell": {"a": 3.691, "c": 7.397}, "sites": [["Fe", "4d", 0, 0.5, 0.25], ["Ni", "2a", 0, 0, 0], ["Pt", "2b", 0, 0, 0.5]], "relaxed_in": "r²SCAN", "starting_structure": "a calculated one from the Alexandria database"}, "values": {"magnetic_order": "ferromagnetic", "kind_of_order_is_decided_in_this_method": true, "net_moment_μB_per_formula_unit": 7.08, "magnetisation_T": 1.64, "site_moments_μB": {"Fe": 3.12, "Ni": 0.78, "Pt": 0.39}, "spin_polarisation_at_fermi_level_percent": -54, "with_spin_orbit": {"sizes_of_spin_moments_μB": {"Fe": 3.11, "Ni": 0.76, "Pt": 0.39}, "net_spin_moment_μB_per_formula_unit": 7.04}, "without_it_on_the_same_k_points": {"sizes_of_spin_moments_μB": {"Fe": 3.12, "Ni": 0.78, "Pt": 0.39}, "net_spin_moment_μB_per_formula_unit": 7.07}, "list_of_orders": [{"order": "parallel spins", "energy_meV_per_magnetic_atom": 0}, {"order": "spins opposed in none of the Fe–Fe pairs at 2.61 Å and 1/6 at 3.69 Å", "energy_meV_per_magnetic_atom": 51}, {"order": "spins opposed in none of the Fe–Fe pairs at 2.61 Å and 1/3 at 3.69 Å", "energy_meV_per_magnetic_atom": 107}, {"order": "spins opposed in half of the Fe–Fe pairs at 2.61 Å and 2/3 at 3.69 Å", "energy_meV_per_magnetic_atom": 127}, {"order": "spins opposed in all of the Fe–Fe pairs at 2.61 Å and 1/3 at 3.69 Å", "energy_meV_per_magnetic_atom": 152}]}, "measured": ["Measured on Fe0.5Pt0.25Ni0.25 (alloy, L1_0, P4/mmm): saturation magnetisation 1.659 T (film)."], "ground_state": {"method": "r²SCAN", "program": "dft", "energy_above_hull_meV_per_atom": 7}, "notes_on_the_results": {"notes": ["By their coarse meshes of k-points, the list's energies can be several meV off.", "The polarisation is averaged over about 0.1 eV, and is negative since it favours the minority spin.", "The crystal lies 7 meV per atom above another structure of this formula, one from Alexandria in space group P4/mmm.", "This is the lowest state found from 12 collinear starts. The list's distances and energies, per Fe or Ni atom, are from rougher runs with fewer k-points, on the structure relaxed from parallel spins. With the two compared states relaxed and with the full k-points, the best other state of short period (spins opposed in none of the pairs at 2.61 Å and 1/3 at 3.69 Å) lies 103 meV per Fe or Ni atom higher. An order that turns over less often, as with two layers up and two down, or unevenly, as with one spin in four, lies closer to parallel spins, at +51 meV per Fe or Ni atom in the rougher runs, but isn't counted as the best other state. The list leaves out further states, from +149 up."]}}